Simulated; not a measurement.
{"formula": "Ce2TiTaN5", "space_group": "Cmc2_1", "property": "magnetic ground state among collinear orders", "method": {"name": "r²SCAN", "program": "dft", "known_error": "On compounds of Ce, Yb and the actinides in our tests, it told rightly whether a magnet has a net moment or is an antiferromagnet in 29 of 41, and gave moments to 30 of 43 that have no magnetic order. Its competing phases and elements may have used any of our builds. Put on one zero, their energies agreed within 0.13 meV per atom in nine of ten, but about one magnetic run in fifty ended in another state."}, "notes": ["The moments are spins alone, and a site's is that within a sphere whose radius is about 0.4 of its atom's shortest bond.", "A label such as Ce1 counts that element's sites, in the structure's order.", "The values with spin–orbit coupling rest on a further run, with no atom moved and the spins started along c. All the others leave it out. A small change in Ce's spin doesn't show that the coupling matters little.", "The polarisation is averaged over about 0.1 eV.", "r²SCAN leaves the 4f electron of trivalent Ce at the Fermi level, which can make an insulator a metal. A partly filled 4f shell has several states in r²SCAN, and a calculation can end in one that is up to 0.1 eV per atom above the lowest.", "r²SCAN can give a metal moments that are too large, or that the real one lacks, and can choose the wrong order.", "The moment on Ce is the spin alone, without the orbital moment, which opposes the spin and is usually larger."], "caution": "Some of these results are doubtful; see the notes after them.", "structure": {"cell": {"a": 3.315, "b": 13.317, "c": 10.511}, "sites": [["Ce", "4a", 0, 0.1082, 0], ["Ce", "4a", 0, 0.1418, 0.4065], ["Ti", "4a", 0, 0.4778, 0.2278], ["Ta", "4a", 0, 0.2191, 0.6862], ["N", "4a", 0, 0.0574, 0.6448], ["N", "4a", 0, 0.2779, 0.0479], ["N", "4a", 0, 0.3096, 0.31], ["N", "4a", 0, 0.3698, 0.691], ["N", "4a", 0, 0.4944, 0.9048]], "relaxed_in": "r²SCAN", "starting_structure": "a calculated one from the Alexandria database"}, "values": {"magnetic_order": "ferromagnetic", "kind_of_order_is_decided_in_this_method": false, "net_moment_μB_per_formula_unit": 1.49, "magnetisation_T": 0.15, "site_moments_μB": {"Ce1": 0.63, "Ce2": 0.59, "Ti": 0.05, "Ta": 0.03}, "spin_polarisation_at_fermi_level_percent": 82, "with_spin_orbit": {"sizes_of_spin_moments_μB": {"Ce": 0.59}, "net_spin_moment_μB_per_formula_unit": 1.46}, "without_it_on_the_same_k_points": {"sizes_of_spin_moments_μB": {"Ce": 0.63}, "net_spin_moment_μB_per_formula_unit": 1.58}, "list_of_orders": [{"order": "parallel spins", "energy_meV_per_magnetic_atom": 0}, {"order": "spins opposed in none of the Ce1–Ce1 pairs at 3.32 Å, all of the Ce1–Ce2 pairs at 3.85 Å, none at 4.30 Å, none at 4.80 Å and none at 5.43 Å", "energy_meV_per_magnetic_atom": 1.8}, {"order": "spins opposed in none of the Ce1–Ce1 pairs at 3.32 Å, none of the Ce1–Ce2 pairs at 3.85 Å, all at 4.30 Å, none at 4.80 Å and all at 5.43 Å", "energy_meV_per_magnetic_atom": 5.5}, {"order": "spins opposed in all of the Ce1–Ce1 pairs at 3.32 Å, half of the Ce1–Ce2 pairs at 3.85 Å, none at 4.30 Å, all at 4.80 Å and all at 5.43 Å", "energy_meV_per_magnetic_atom": 6.3}]}, "ground_state": {"method": "r²SCAN", "program": "dft", "energy_above_hull_meV_per_atom": 47}, "notes_on_the_results": {"notes": ["By their coarse meshes of k-points, the list's energies can be several meV off.", "The magnetic order is undecided, since the lowest states are too close to rank with confidence. One of them has opposed spins and no net moment, and the values are for another. The pairs that N bridges at over 140° are Ce–N–Ce at 4.80 Å (155°) and 5.43 Å (175°).", "This is the lowest state found from 16 collinear starts. The list's distances and energies, per Ce, are from rougher runs with fewer k-points, on the structure relaxed from parallel spins. With the full k-points, and relaxed only where that promised a gain, the best other state lies 2.1 meV per Ce higher. The list leaves out further states, from +5.6 up."]}}